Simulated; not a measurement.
{"formula": "C26H16N2S2", "space_group": "P-1", "property": "electric field gradients and quadrupole couplings", "method": {"name": "r²SCAN+rVV10", "program": "dft", "known_error": "In our tests on 74 crystals, 83 quadrupole couplings of various elements lay typically 10% from the measured ones, and within 25% four times in five, though small ones can be far off."}, "notes": ["The gradients are for atoms at rest. Vzz is the tensor's principal value of largest size. A coupling is the size of eQVzz/h, for the isotope's tabulated quadrupole moment Q (Stone, IAEA, INDC(NDS)-0833, 2021). A site's number counts its element's sites in the structure's order.", "Our tests had no ²H, and no ¹⁴N in a molecule. Where water or a CH₃, NH₃ or NH₄ group turns, a measured coupling is an average, and can be far smaller."], "caution": "Some of these results are doubtful; see the notes after them.", "structure": {"cell": {"a": 6.081, "b": 7.96, "c": 9.909, "alpha": 84.4, "beta": 75.17, "gamma": 76.93}, "sites": [["C", "2i", 0.0471, 0.0116, 0.0568], ["C", "2i", 0.0537, 0.3799, 0.7885], ["C", "2i", 0.0634, 0.3143, 0.6596], ["C", "2i", 0.0787, 0.1818, 0.4081], ["C", "2i", 0.1064, 0.1038, 0.2774], ["C", "2i", 0.1296, 0.7233, 0.5185], ["C", "2i", 0.1419, 0.6526, 0.3916], ["C", "2i", 0.1507, 0.5236, 0.1369], ["C", "2i", 0.262, 0.9368, 0.0817], ["C", "2i", 0.274, 0.1604, 0.4676], ["C", "2i", 0.2955, 0.9883, 0.2051], ["C", "2i", 0.3495, 0.5539, 0.3121], ["C", "2i", 0.3533, 0.4906, 0.1873], ["H", "2i", 0.1574, 0.4721, 0.0383], ["H", "2i", 0.2113, 0.351, 0.8262], ["H", "2i", 0.2875, 0.7051, 0.555], ["H", "2i", 0.3908, 0.8461, 0.0125], ["H", "2i", 0.4411, 0.0882, 0.4113], ["H", "2i", 0.4509, 0.938, 0.2429], ["H", "2i", 0.5054, 0.5321, 0.351], ["H", "2i", 0.5132, 0.4149, 0.1269], ["N", "2i", 0.269, 0.2205, 0.587], ["S", "2i", 0.1139, 0.8521, 0.8106]], "relaxed_in": "r²SCAN+rVV10", "starting_structure": "a measured one from the Crystallography Open Database"}, "values": {"sites": {"C1": {"Vzz_1e21_V_per_m2": -2.04, "asymmetry": 0.46}, "C2": {"Vzz_1e21_V_per_m2": 2.75, "asymmetry": 0.32}, "C3": {"Vzz_1e21_V_per_m2": 2.37, "asymmetry": 0.86}, "C4": {"Vzz_1e21_V_per_m2": 2.38, "asymmetry": 0.57}, "C5": {"Vzz_1e21_V_per_m2": -2.1, "asymmetry": 0.52}, "C6": {"Vzz_1e21_V_per_m2": 2.95, "asymmetry": 0.18}, "C7": {"Vzz_1e21_V_per_m2": 2.86, "asymmetry": 0.05}, "C8": {"Vzz_1e21_V_per_m2": 2.89, "asymmetry": 0.18}, "C9": {"Vzz_1e21_V_per_m2": 1.86, "asymmetry": 0.25}, "C10": {"Vzz_1e21_V_per_m2": 3.07, "asymmetry": 0.4}, "C11": {"Vzz_1e21_V_per_m2": 2.29, "asymmetry": 0.24}, "C12": {"Vzz_1e21_V_per_m2": 2.83, "asymmetry": 0.28}, "C13": {"Vzz_1e21_V_per_m2": 2.89, "asymmetry": 0.19}, "H1": {"Vzz_1e21_V_per_m2": 2.92, "asymmetry": 0.07, "isotope": "2H", "quadrupole_coupling_size_MHz": 0.202, "highest_NQR_line_MHz": 0.155}, "H2": {"Vzz_1e21_V_per_m2": 2.88, "asymmetry": 0.06, "isotope": "2H", "quadrupole_coupling_size_MHz": 0.199, "highest_NQR_line_MHz": 0.152}, "H3": {"Vzz_1e21_V_per_m2": 2.82, "asymmetry": 0.07, "isotope": "2H", "quadrupole_coupling_size_MHz": 0.195, "highest_NQR_line_MHz": 0.15}, "H4": {"Vzz_1e21_V_per_m2": 2.94, "asymmetry": 0.08, "isotope": "2H", "quadrupole_coupling_size_MHz": 0.203, "highest_NQR_line_MHz": 0.156}, "H5": {"Vzz_1e21_V_per_m2": 2.73, "asymmetry": 0.09, "isotope": "2H", "quadrupole_coupling_size_MHz": 0.189, "highest_NQR_line_MHz": 0.146}, "H6": {"Vzz_1e21_V_per_m2": 2.8, "asymmetry": 0.08, "isotope": "2H", "quadrupole_coupling_size_MHz": 0.194, "highest_NQR_line_MHz": 0.149}, "H7": {"Vzz_1e21_V_per_m2": 2.87, "asymmetry": 0.07, "isotope": "2H", "quadrupole_coupling_size_MHz": 0.198, "highest_NQR_line_MHz": 0.152}, "H8": {"Vzz_1e21_V_per_m2": 2.89, "asymmetry": 0.06, "isotope": "2H", "quadrupole_coupling_size_MHz": 0.2, "highest_NQR_line_MHz": 0.153}, "N": {"Vzz_1e21_V_per_m2": -9.42, "asymmetry": 0.29, "Vzz_axis": "at 56° to its shortest bond (to C)", "isotope": "14N", "quadrupole_coupling_size_MHz": 4.66, "highest_NQR_line_MHz": 3.82}, "S": {"Vzz_1e21_V_per_m2": 17.0, "asymmetry": 0.7, "isotope": "33S", "quadrupole_coupling_size_MHz": 28.6, "highest_NQR_line_MHz": 15.4}}}, "ground_state": {"method": "r²SCAN+rVV10", "program": "dft", "energy_above_hull_meV_per_atom": 201, "magnetic_order": "none"}, "notes_on_the_results": {"notes": ["By Löwdin's projections, N's p orbital along the axis of Vzz holds 1.62 electrons, and the two across it 1.14 each on average. These counts move charge from anions to cations, so they compare only between sites with like neighbours, and to about 0.03 electron. In our tests such counts followed large changes of a gradient, but not always those of about 10%.", "Where the asymmetry is near 1, Vzz's sign and axis say little.", "The remaining notes are on the crystal's structure and ground state.", "Its volume ends 6% smaller than in the measured structure from which it began. The calculation leaves out thermal and zero-point expansion.", "In our tests on crystals of molecules, so narrow a gap in r²SCAN+rVV10 was typically 25 to 40% narrower than HSE06's, which may itself be too narrow."]}, "run_times": {"this_property": ["r²SCAN+rVV10 single point with electric field gradients (46 atoms, 96 k-points): 18 s on 16 vCPUs (AMD EPYC).", "r²SCAN+rVV10 single point (46 atoms, 96 k-points): 26 s on 16 vCPUs (AMD EPYC).", "Together these used 12 vCPU-minutes."]}}